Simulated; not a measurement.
{"formula": "OsAsSe", "space_group": "P2_1/c", "property": "Bader charges", "method": {"name": "r²SCAN, with Bader's analysis of the density", "program": "our DFT code", "known_error": "In our tests on over 100 crystals, our DFT code's and VASP's mean charges of an element differed by 0.01 e in the median, and by about 0.3 e at most, in perchlorates, where our DFT code's match a calculation with all the electrons."}, "notes": ["A Bader charge is not an oxidation state: in a salt it's usually smaller, and in an alloy it also counts how the atoms share the space.", "Our own script averages the atoms' charges, and gives any maximum of the density on a bond between two like atoms of a non-metal or metalloid to those atoms.", "The values leave out spin–orbit coupling."], "values": {"mean_charges_e": {"Os": 0.19, "As": 0.09, "Se": -0.27}, "mean_basin_volumes_Å3": {"Os": 17.0, "As": 17.6, "Se": 18.9}}, "structure": {"cell": {"a": 6.128, "b": 6.093, "c": 6.2, "beta": 112.45}, "sites": [["Os", "4e", 0.2257, 0.0029, 0.2061], ["As", "4e", 0.3559, 0.1323, 0.6192], ["Se", "4e", 0.159, 0.6281, 0.3124]], "relaxed_in": "r²SCAN", "starting_structure": "a calculated one from the Materials Project"}, "ground_state": {"method": "r²SCAN", "program": "our DFT code", "energy_above_hull_meV_per_atom": 23, "magnetic_order": "none"}, "notes_on_the_results": {"notes": ["The remaining notes are on the crystal's structure and ground state.", "The crystal lies 23 meV per atom above another structure of this formula, one built by analogy with a form of RuAsSe, in space group P2_1.", "At its size, the gap in r²SCAN is typically 20 to 40% too narrow, by our tests, and can be under half the real one."]}, "run_times": {"this_property": ["Our DFT code, r²SCAN single point with Bader charges (12 atoms, 180 k-points): 37 s on 4 vCPUs (Intel Xeon)."]}}